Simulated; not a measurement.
{"formula": "Mg3Pd7Si4", "space_group": "C2/m", "property": "plasma frequency and Fermi velocity", "method": {"name": "r²SCAN", "program": "The DFT code and BoltzTraP2 26.3.1", "known_error": "In our tests on 28 metals, its plasma frequencies missed the measured ones by 13% in the median and were mostly too high, most of all in the magnets Fe and FeSn, at 1.7 and 2.6 times the measured."}, "notes": ["BoltzTraP2 interpolated the bands from 796 irreducible k-points. The sums over the Fermi surface are at 300 K, without spin–orbit coupling. The plasma frequency is Drude's, unscreened. All electrons are taken to have one mean free path λ, which isn't calculated. Correlations that make electrons heavier are left out."], "values": {"plasma_frequency_eV": 4.04, "rms_fermi_velocity_1e5_m_per_s": 5.55, "resistivity_times_mean_free_path_1e-16_ohm_m2": 18.2, "lowest_plasma_frequency_eV": 3.92, "highest_plasma_frequency_eV": 4.23, "resistivity_times_mean_free_path_along_best_axis_1e-16_ohm_m2": 17.1, "resistivity_times_mean_free_path_along_worst_axis_1e-16_ohm_m2": 19.2}, "structure": {"cell": {"a": 15.334, "b": 3.908, "c": 8.975, "beta": 125.35}, "sites": [["Mg", "2a", 0, 0, 0], ["Mg", "4i", 0.338, 0, 0.3332], ["Pd", "2c", 0, 0, 0.5], ["Pd", "4i", 0.1703, 0, 0.9183], ["Pd", "4i", 0.2972, 0, 0.643], ["Pd", "4i", 0.4911, 0, 0.2446], ["Si", "4i", 0.1097, 0, 0.386], ["Si", "4i", 0.3337, 0, 0.9334]], "relaxed_in": "r²SCAN", "starting_structure": "a calculated one from the Alexandria database"}, "ground_state": {"method": "r²SCAN", "program": "dft", "energy_above_hull_meV_per_atom": 49, "magnetic_order": "none"}, "notes_on_the_results": {"notes": ["The plasma frequency is 4.23 eV along b, 3.96 at 21° from the normal to the ab plane and 3.92 along [10−1], with a root mean square of 4.04. On their own k-mesh, these sums have 0.32 states per eV and atom at the Fermi level.", "The resistivity times λ is 17.1 × 10⁻¹⁶ Ω m² along b, 18.4 at 12° from a and 19.2 at 12° from the normal to the ab plane, with a harmonic mean of 18.2."]}, "run_times": {"this_property": ["r²SCAN single point with band energies, 5 runs (14 atoms, 240 k-points): from 14 s (bands at 111 k-points) to 30 s (bands at 796 k-points) on 16 vCPUs (AMD EPYC), summing to 2.1 min.", "BoltzTraP2, band interpolation and Boltzmann transport, 3 runs (14 atoms, 6 bands): from 6 s (111 irreducible k-points) to 11 s (796 irreducible k-points) on 4 vCPUs (AMD EPYC), summing to 25 s.", "Together these used 35 vCPU-minutes."]}}